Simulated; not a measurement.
{"formula": "BaFe3(CO3)4", "space_group": "R3", "property": "electronic permittivity and Born charges", "method": {"name": "HSE06 perturbation theory, with the ions held, on the structure from r²SCAN+U (U = 2.5 eV on Fe), in its magnetic order and averaged over that order's domains", "program": "dft", "known_error": "In our tests of HSE06 on 15 magnetic insulators, beside four in which it gave no value or didn't finish, the electronic permittivity was typically 6% from the measured one, and no crystal's mean error was much over 10%, except in two compounds of Eu, whose values were 20 and 51% too high."}, "notes": ["The indices and the reflectance, at normal incidence, hold well below the gap and above the vibrations, and the polarisability is by Clausius and Mossotti's relation. A single permittivity is a mean over directions, and the single index and the reflectance follow from the mean electronic permittivity. The principal indices are listed lowest first, and the birefringence is their spread.", "Tensors have x along a and y in the plane of a and b, and a Born tensor is that of the atom at its site's listed position, with a row for each direction of the field. An element's sites are numbered in the structure's order.", "The structure's stability wasn't tested in HSE06.", "The remaining notes are on the crystal's structure and ground state.", "In our tests on oxides, the gap in r²SCAN with a U missed measured ones by 0.5 eV on average, and was about as often too wide as too narrow.", "r²SCAN+U can choose the wrong magnetic order, or give one to a crystal that really has none.", "With a U, an order of the d orbitals can distort a crystal far more than it really does."], "caution": "The crystal's structure or ground state is in some doubt; see the notes after the results.", "structure": {"cell": {"a": 9.743, "c": 8.266}, "sites": [["Ba", "3a", 0, 0, 0], ["Fe", "9b", 0.0087, 0.55, 0.0281], ["C", "3a", 0, 0, 0.5325], ["C", "9b", 0.1227, 0.3401, 0.8643], ["O", "9b", 0.0033, 0.1936, 0.2234], ["O", "9b", 0.0121, 0.5918, 0.5425], ["O", "9b", 0.1135, 0.4362, 0.4961], ["O", "9b", 0.1335, 0.1318, 0.5331]], "relaxed_in": "r²SCAN+U (U = 2.5 eV on Fe)", "starting_structure": "a calculated one from the Alexandria database"}, "values": {"electronic_permittivity": 3.02, "refractive_index": 1.74, "principal_refractive_indices": [1.607, 1.798, 1.798], "birefringence": 0.191, "reflectance_below_the_gap": 0.072, "electronic_polarisability_Å3_per_formula_unit": 21.7, "electronic_permittivity_tensor": [[3.23, 0, 0], [0, 3.23, 0], [0, 0, 2.58]], "born_charges_e": [{"site": "Ba", "mean": 2.71, "tensor": [[2.69, 0.03, 0], [-0.03, 2.69, 0], [0, 0, 2.73]]}, {"site": "Fe", "mean": 2.54, "tensor": [[2.48, 0.07, 0.09], [-0.06, 2.74, 0.04], [0.02, -0.08, 2.41]]}, {"site": "C1", "mean": 2.59, "tensor": [[3.74, 0, 0], [0, 3.74, 0], [0, 0, 0.29]]}, {"site": "C2", "mean": 2.4, "tensor": [[3.33, -0.19, 0.24], [0, 3.36, 0.5], [0.2, 0.58, 0.5]]}, {"site": "O1", "mean": -1.63, "tensor": [[-2.68, 0.09, -0.27], [0.02, -1.16, -0.24], [-0.35, -0.22, -1.06]]}, {"site": "O2", "mean": -1.7, "tensor": [[-1.62, 0.6, 0.25], [0.65, -2.54, -0.03], [0.14, 0.01, -0.95]]}, {"site": "O3", "mean": -1.64, "tensor": [[-2.68, 0.11, 0.34], [0.13, -1.27, -0.31], [0.48, -0.3, -0.96]]}, {"site": "O4", "mean": -1.73, "tensor": [[-1.65, -0.84, -0.24], [-0.87, -2.6, 0.11], [-0.18, 0.09, -0.94]]}]}, "ground_state": {"method": "r²SCAN+U", "program": "dft", "energy_above_hull_meV_per_atom": 46, "magnetic_order": "antiferromagnetic"}, "notes_on_the_results": {"notes": ["The remaining notes are on the crystal's structure and ground state.", "The crystal's relaxation began in space group R32 with 20 atoms in the primitive cell, and didn't keep that symmetry."]}, "run_times": {"this_property": ["HSE06 single point (40 atoms, 8 k-points, spin-polarised): 40 min on 16 vCPUs (Intel Xeon).", "HSE06 DFPT permittivity and Born charges with their ground state (40 atoms, 8 k-points, further k-points of its own for the field's response, spin-polarised): 21 min on 32 vCPUs (Intel Xeon).", "Together these used 22 vCPU-hours."]}}